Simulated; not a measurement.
{"property": "binding energies and charge levels of a defect pair", "host": "wurtzite ZnO", "formula": "ZnO", "space_group": "P6_3mc", "defect": "Al on a site of Zn next to Sn on a site of Zn", "symbol": "Al_Zn–Sn_Zn", "method": "The defects' values and the gaps are calculated by DFT, and not measured. The main ones are the hybrid HSE06's, with PBE0's and r²SCAN's beside them where those were obtained. The program is the DFT code, a plane-wave PAW code, at 420 eV, with one mean-value k-point in each supercell. In every functional the cell is held at r²SCAN's lattice, and the host's sites and the distances between them are r²SCAN's. At each charge r²SCAN relaxed many starts in the small cell (sites, bonds made or broken, spins and random moves), and the best of those in the main cell. HSE06 then relaxed the best few at the charges that might be stable, with further starts where a carrier might settle on one atom. PBE0, whose gap is wider, relaxed HSE06's lowest states again. Charged cells have Kumagai and Oba's correction (Phys. Rev. B 89, 195205), by our own code, with the static permittivity. Band edges are the perfect crystal's in the same functional, a hybrid's from a coarse mesh plus r²SCAN's change to a fine one, and they aren't shifted to the measured gap. As a check of the size, r²SCAN's lowest structures were relaxed again in the large cell. There is no spin–orbit coupling, dispersion term or vibrational energy. Each run's spin is collinear and fixed. Open shells with no net spin were tried only on dangling bonds in a covalent crystal, or where some moments had turned over by themselves. Holes on separate anions were mostly tried only with parallel spins, so their net spin is undecided.", "known_error": "Against 60 measured levels of pairs, most of them in Si and none a deep one in an oxide, this method's HSE06 missed by 0.09 eV on average and by at most 0.42, so close levels or spins may be in the wrong order, and 14 of the 60 came out metastable or at or beyond a band's edge. Against 18 measured binding energies HSE06 missed by 0.21 eV on average and by at most 0.74, nearly always binding too strongly. Other functionals' values weren't checked against measurements. Levels in wide-gap oxides and nitrides are probably less sure, since they move with the share of exact exchange. The large cell moved about 95% of r²SCAN's levels and bindings by 0.09 eV or less, though it tends to move a layered host's further. Searching 61 defects again, with three times the random moves, found a lower state in HSE06 for 5 of them, by 0.2 to 0.5 eV, and at 7 of 183 stable charges.", "definitions": "The two parts are nearest neighbours of their kinds of site, and an interstitial lies beside its partner or on an atom beside it. A binding energy is the separate parts' energy less the pair's, so it's positive where they attract. At a fixed charge the parts share it in the cheapest way that their counted states allow, which may leave a hole (h⁺) or an electron (e⁻) to the crystal. At a given Fermi level each has its own stable charge, and electrons come and go at that level. A neutral defect is the lowest of its neutral state and its charged ones with their carriers given to the crystal, at the band's edge or self-trapped. Each charge has the lowest sites, shape and spin that were found for it, so a level may join states on unlike sites. Levels are thermodynamic. Stable charges, structures and unlabelled values are HSE06's. A level at or just beyond an edge is of a localised state, and may lie inside the real gap, above all where HSE06's is too narrow. Another functional's values are for the same charges, from its own valence band, and may lie outside its own gap. They're left out where no such state was obtained in it, or its lowest isn't counted. A state isn't counted if a carrier has over 30% of its weight spread on the far half of the atoms, so shallow, hydrogen-like levels are missing, and such a donor or acceptor shows as charged across the gap. Nor is one in which the host breaks down at an extreme charge, by joining its anions with more holes than the parts bring or by further atoms leaving their sites, though most that have a milder charge's shape do count, as do most pairs with v_O at +2. Such states weren't searched in full. A state's energy is its cell's less the perfect cell's, with its electrons exchanged at the valence band's top and no reservoir for its atoms. Its nearest atoms are in Å from its middle. An atom's moment is the spin in its share of the cell, which can be a neighbour's dangling bond's. A small v is a vacancy.", "notes_with_values_in_HSE06_unless_they_name_another_method": [], "band_gap_eV": {"HSE06": 2.53, "PBE0": 3.21, "r2SCAN": 1.24}, "binding_energies": {"at_fixed_charge": [{"reaction": "Al_Zn(+1) + Sn_Zn(+2) → Al_Zn–Sn_Zn(+3)", "binding_eV": {"HSE06": -0.78, "PBE0": -0.78, "r2SCAN": -0.78, "r2SCAN_in_the_large_cell": -0.87}}, {"reaction": "Al_Zn(+1) + Sn_Zn(+1) + e⁻ → Al_Zn–Sn_Zn(+1)", "binding_eV": {"HSE06": 0.05}}], "by_fermi_level_in_HSE06": [{"fermi_level": "the valence band's top", "reaction": "Al_Zn(+1) + Sn_Zn(+2) → Al_Zn–Sn_Zn(+3)", "binding_eV": {"HSE06": -0.78}}, {"fermi_level": "mid-gap", "reaction": "Al_Zn(+1) + Sn_Zn(+2) → Al_Zn–Sn_Zn(+3)", "binding_eV": {"HSE06": -0.78}}, {"fermi_level": "the conduction band's bottom", "reaction": "Al_Zn(+1) + Sn_Zn(+1) + e⁻ → Al_Zn–Sn_Zn(+1)", "binding_eV": {"HSE06": 0.05}}], "between_neutral_defects_in_HSE06": {"binding_eV": {"HSE06": 0.05}, "with_their_carriers_in_the_crystal": ["Al_Zn–Sn_Zn(+1)", "Al_Zn(+1)", "Sn_Zn(+1)"]}, "further_apart_in_r2SCAN": {"charge": 3, "about": "Some pairings beyond nearest neighbours, on the nearest pair's kinds of site, each relaxed once at its spin, with no search. A negative energy means that it's bound more strongly.", "pairings": [{"sites_apart_Å": 4.56, "energy_above_the_nearest_pair_eV": {"r2SCAN": -0.16}}, {"sites_apart_Å": 4.56, "energy_above_the_nearest_pair_eV": {"r2SCAN": -0.14}}, {"sites_apart_Å": 4.56, "energy_above_the_nearest_pair_eV": {"r2SCAN": -0.12}}, {"sites_apart_Å": 4.56, "energy_above_the_nearest_pair_eV": {"r2SCAN": -0.1}}]}}, "stable_charges_in_HSE06": [3, 1], "charge_transition_levels": [{"transition": "(+3/+1)", "above_valence_band_eV": {"HSE06": 2.01, "PBE0": 2.38, "r2SCAN": 1.03, "r2SCAN_in_the_large_cell": 0.97}, "below_conduction_band_in_HSE06_eV": 0.52}], "levels_of_metastable_charges_between": [{"transition": "(+3/+2)", "above_valence_band_eV": {"HSE06": 2.1, "r2SCAN": 1.06}, "below_conduction_band_in_HSE06_eV": 0.43}, {"transition": "(+2/+1)", "above_valence_band_eV": {"HSE06": 1.92, "r2SCAN": 0.99}, "below_conduction_band_in_HSE06_eV": 0.61}], "parts_alone": {"Al_Zn": {"stable_charges_in_HSE06": [1], "charge_transition_levels": []}, "Sn_Zn": {"stable_charges_in_HSE06": [2, 1], "charge_transition_levels": [{"transition": "(+2/+1)", "above_valence_band_eV": {"HSE06": 2.31, "PBE0": 2.7, "r2SCAN": 1.24, "r2SCAN_in_the_large_cell": 1.18}, "below_conduction_band_in_HSE06_eV": 0.22}], "levels_at_or_just_beyond_an_edge_in_HSE06": [{"transition": "(+1/0)", "above_valence_band_eV": {"HSE06": 2.59, "PBE0": 2.96, "r2SCAN": 1.53, "r2SCAN_in_the_large_cell": 1.42}, "below_conduction_band_in_HSE06_eV": -0.06, "below_conduction_band_in_PBE0_eV": 0.25}]}}, "states": [{"method": "HSE06", "charge": 3, "stable_for_fermi_levels_eV": [0.0, 2.01], "net_spin_μB": 0, "structure": "One Sn lies on a 4-fold site of Zn, with 5 O at 1.98 to 2.15 Å. One Al lies on a 4-fold site of Zn, with 4 O at 1.77 to 1.81 Å. Those two atoms are 3.31 Å apart. Of the host's other atoms, these have drawn apart: O–Zn from 1.98 to 3.20 Å.", "energy_eV": {"HSE06": 63.967}, "of_which_Kumagai_Oba_correction_eV": 1.715, "nearest_atoms": ["Sn 1.65 0.00 -0.16", "Al -1.65 0.00 0.16", "O -3.07 -0.86 -0.45", "O -1.60 0.00 1.94", "O -1.57 1.68 -0.44", "O -0.16 -0.88 -0.37", "O 3.34 -1.00 -0.42", "O 1.64 1.95 -0.43", "O 1.64 -0.01 1.88", "O 1.63 -0.03 -2.31"], "next_state_found": {"method": "HSE06", "higher_by_eV": {"HSE06": 0.09}, "net_spin_μB": 0, "structure": "One Sn lies 0.30 Å from a 4-fold site of Zn, with 5 O at 1.97 to 2.17 Å. One Al lies on a 4-fold site of Zn, with 4 O at 1.78 to 1.84 Å. Those two atoms are 3.40 Å apart. Of the host's other atoms, these have drawn apart: O–Zn from 1.98 to 3.14 Å."}}, {"method": "HSE06", "charge": 2, "stable_for_fermi_levels_eV": null, "net_spin_μB": 1, "structure": "One Sn lies on a 4-fold site of Zn, with 4 O at 2.02 to 2.11 Å. One Al lies on a 4-fold site of Zn, with 4 O at 1.77 to 1.81 Å. Those two atoms are 3.32 Å apart. Its largest moments, in μB, are 0.24 on Sn, 0.13 on O and 0.12 on O.", "energy_eV": {"HSE06": 66.067}, "of_which_Kumagai_Oba_correction_eV": 0.902}, {"method": "HSE06", "charge": 1, "stable_for_fermi_levels_eV": [2.01, 2.53], "net_spin_μB": 0, "structure": "One Sn lies on a 4-fold site of Zn, with 4 O at 2.10 to 2.44 Å. One Al lies on a 4-fold site of Zn, with 4 O at 1.75 to 1.80 Å. Those two atoms are 3.40 Å apart.", "energy_eV": {"HSE06": 67.986}, "of_which_Kumagai_Oba_correction_eV": 0.28, "nearest_atoms": ["Sn -0.79 -0.46 1.43", "Al 0.79 0.46 -1.43", "O 1.07 0.63 0.28", "O 2.20 -0.47 -1.97", "O 0.69 2.15 -1.98", "O -0.73 -0.42 -1.84", "O -2.58 0.35 0.70", "O -0.99 -2.42 0.69", "O -1.06 -0.60 3.56"], "next_state_found": {"method": "HSE06", "higher_by_eV": {"HSE06": 0.05}, "net_spin_μB": 0, "structure": "One Al lies on a 4-fold site of Zn, with 4 O at 1.75 to 1.80 Å. One Sn lies on a 4-fold site of Zn, with 4 O at 2.11 to 2.41 Å. Those two atoms are 3.40 Å apart."}}], "search": {"charges_tried": [-1, 0, 1, 2, 3], "r2SCAN_relaxations_in_the_small_cell": 283, "r2SCAN_relaxations_in_the_main_cell": 19, "HSE06_relaxations": 9}, "host_crystal": {"lattice": "relaxed in r²SCAN", "primitive_cell_Å": ["3.2351 0.0000 0.0000", "-1.6176 2.8017 0.0000", "0.0000 0.0000 5.2112"], "atoms_Å": ["Zn 0.0000 1.8678 5.2096", "Zn 1.6176 0.9339 2.6040", "O 0.0000 1.8678 1.9767", "O 1.6176 0.9339 4.5823"], "static_permittivity_in_r2SCAN_xx_yy_zz": [8.8, 8.8, 9.7], "supercells": {"small": {"atoms": 72, "nearest_image_Å": 10}, "main": {"atoms": 140, "nearest_image_Å": 12.4, "matrix": [[2, 4, -1], [1, -3, -1], [-4, -3, -1]], "k_point": [0.23, -0.23, 0.25]}, "large": {"atoms": 280, "nearest_image_Å": 16}}}, "run_times": ["search of many r²SCAN relaxations, four at a time, in the small cell, 9 runs (72 atoms): 296 to 1,588 s each on 16 vCPUs (AMD EPYC, Intel Xeon).", "r²SCAN relaxation, in the main cell, 24 runs: 40 to 242 s each on 8 vCPUs (AMD EPYC).", "HSE06 band edges, in the primitive cell (4 atoms): 8 s on 32 vCPUs (AMD EPYC).", "r²SCAN band edges, in the primitive cell, 2 runs (4 atoms): 5 to 10 s each on 32 vCPUs (AMD EPYC).", "HSE06 relaxation, in the main cell, 10 runs: 5 to 13 s each on one H100.", "r²SCAN relaxation, in the large cell: 57 s on 32 vCPUs (AMD EPYC).", "r²SCAN relaxation, in the large cell, 2 runs: 6 s each on one H100.", "PBE0 relaxation, in the main cell, 3 runs: 5 to 6 s each on one H100.", "PBE0 band edges, in the primitive cell (4 atoms): 7 s on 32 vCPUs (AMD EPYC)."]}